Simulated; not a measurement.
{"formula": "CsYCdCl6", "space_group": "P312", "property": "band gap", "method": {"name": "HSE06, without phonons or spin–orbit coupling, but for the values that name the coupling", "program": "dft"}, "values": {"band_gap_eV": 5.67, "gap_type": "direct", "valence_top_at": "Γ", "conduction_bottom_at": "Γ", "least_direct_gap_eV": 5.67, "band_gap_with_spin_orbit_eV": 5.65}, "structure": {"cell": {"a": 6.851, "c": 7.595}, "sites": [["Cs", "1a", 0, 0, 0], ["Y", "1d", "1/3", "2/3", 0.5], ["Cd", "1f", "2/3", "1/3", 0.5], ["Cl", "6l", -0.001, 0.3749, 0.2994]], "relaxed_in": "r²SCAN+rVV10", "starting_structure": "a calculated one from the Alexandria database"}, "ground_state": {"method": "r²SCAN+rVV10", "program": "dft", "energy_above_hull_meV_per_atom": 42, "band_gap_eV": 4.84, "magnetic_order": "none"}, "notes_on_the_results": {"notes": ["The gap with spin–orbit coupling is HSE06's, less the 0.02 eV that the coupling takes from the gap in r²SCAN on this structure."], "on_the_method": {"known_error": "In our tests on ten ionic halides to which it gave 4 to 6 eV, HSE06 was 1.1 to 2.6 eV narrower than the measured band gap."}}, "run_times": {"this_property": ["HSE06 single point with band energies (9 atoms, 3×3×3 k-mesh, bands at 5 k-points): 49 s on 16 vCPUs (Intel Xeon).", "r²SCAN single point, 2 runs (9 atoms): 9 s (48 k-points) and 21 s (150 k-points) on 4 vCPUs (Intel Xeon).", "r²SCAN single point with band energies, 3 runs (9 atoms, 48 k-points): from 18 s (bands at 3 k-points) to 21 s (bands at 7 k-points) on 4 vCPUs (Intel Xeon), summing to 60 s.", "r²SCAN+SOC single point with band energies (9 atoms, 48 k-points, with a search for the band edges over many further k-points): 39 s on 16 vCPUs (Intel Xeon).", "Together these used 29 vCPU-minutes.", "Of these, the runs added for a study of the band edges with spin–orbit coupling (methods run: r²SCAN, r²SCAN+SOC) used 16 vCPU-minutes.", "A calculation may also rest on runs that weren't added for it."]}}